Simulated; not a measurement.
{"formula": "Na2Cu(SeO4)2", "space_group": "P-1", "property": "refractive index and optical absorption", "method": {"name": "r²SCAN by independent particles, moved to HSE06's gap, without excitons, local fields, phonons or spin–orbit coupling", "program": "dft", "known_error": "We have no test on magnets, and in our tests on 54 other crystals with direct gaps over 1.2 eV, it missed the refractive index measured below the gap by 3% on average."}, "notes": ["The onsets share the error of HSE06's gap. In our tests on nine magnetic oxides of copper, HSE06's gap was always wider than the measured one, by 1.4 eV on average.", "Coordinates of k are in the reciprocal axes of the conventional cell.", "The remaining notes are on the crystal's structure and ground state.", "r²SCAN can choose the wrong magnetic order, or give one to a crystal that really has none."], "caution": "Some of these results are doubtful; see the notes after them.", "values": {"refractive_index_at_long_wavelengths": 1.64, "electronic_permittivity": 2.67, "refractive_index_at_589_nm": 1.65, "refractive_index_at_589_nm_by_polarisation": {"at 26° from c": 1.59, "at 17° from a": 1.68, "at 34° from b": 1.69}, "birefringence_at_long_wavelengths": 0.096, "birefringence_at_589_nm": 0.105, "abbe_number": 46, "onset_of_direct_absorption_at_1_per_μm_eV": 4.79, "onset_above_band_gap_eV": 0.63, "onset_of_direct_absorption_at_10_per_μm_eV": 5.31, "direct_absorption_at_589_nm_per_μm": 0, "efficiency_of_an_ideal_solar_cell_0.5_μm_thick_by_direct_absorption_percent": 0.0}, "structure": {"cell": {"a": 4.846, "b": 5.91, "c": 7.144, "alpha": 73.47, "beta": 85.46, "gamma": 71.62}, "sites": [["Na", "2i", 0.2979, 0.2687, 0.3156], ["Cu", "1a", 0, 0, 0], ["Se", "2i", 0.3839, 0.3102, 0.7887], ["O", "2i", 0.2259, 0.6023, 0.6855], ["O", "2i", 0.2328, 0.2115, 0.0036], ["O", "2i", 0.278, 0.7062, 0.1588], ["O", "2i", 0.3771, 0.1311, 0.6541]], "relaxed_in": "r²SCAN", "starting_structure": "a calculated one from the Open Quantum Materials Database"}, "ground_state": {"method": "r²SCAN", "program": "dft", "energy_above_hull_meV_per_atom": 0, "magnetic_order": "ferromagnetic", "kind_of_order_is_decided_in_this_method": false}, "notes_on_the_results": {"notes": ["Every transition is moved up by 2.36 eV, which makes the least direct gap 4.68 eV, as in HSE06. The band gap in HSE06 is 4.15 eV, and without a phonon or the flip of a spin nothing is absorbed between the two.", "The transition across r²SCAN's least direct gap, at the zone-boundary point k = (0.5, 0.5, 0), is forbidden or nearly so: its Kane energy 2|p|²/m is under 0.01 eV. No transition at that point up to 3.0 eV higher has a mean Kane energy of 1 eV.", "Some polarisation reaches 1 per μm at 4.75 eV, and at 6.97 eV all of them do, a spread of 2.22 eV. The first polarisation lies at 5° from a and the last at 26° from c, 80° apart. In between, the strongest absorption falls back to 1.6 per μm, at 5.04 eV.", "Up to 12 eV, the mean ε₂, smoothed by 0.1 eV, has 6 peaks, of which the lowest in energy and the most prominent are 0.93 at 5.5 eV, 1.8 at 8.7 eV, 2.9 at 10.7 eV and 3.0 at 11.8 eV.", "The shift exceeds the gap that it corrects, so the strength of the absorption near the edge is uncertain. Where that absorption is strong, the index is uncertain too, even at long wavelengths. In a magnet one shift for all transitions is crude, and those within an ion's own shell, which colour many such crystals, are missing. Local fields, which are strong in a molecule or a molecular ion, would lower the index most along its bonds, and can halve the birefringence.", "The remaining notes are on the crystal's structure and ground state.", "The magnetic order is undecided, since the lowest states are too close to rank with confidence.", "The gap depends on the order: in r²SCAN and on the same k-points, another state, with opposed spins and no net moment, has a gap that is 0.07 eV wider.", "Without a U, the gap in r²SCAN of a compound with moments on an open d shell can be several times too narrow."]}, "run_times": {"this_property": ["HSE06 single point with band energies (13 atoms, 60 k-points, bands at 6 k-points, spin-polarised): 73 s on 16 vCPUs (Intel Xeon).", "r²SCAN single point with independent-particle optics (13 atoms, 240 k-points, 99 bands, k·p interpolation between the k-points, spin-polarised): 1.9 min on 16 vCPUs (Intel Xeon).", "r²SCAN single point with independent-particle optics (13 atoms, 240 k-points, 1 k-point for the optics, 20 empty bands, spin-polarised): 99 s on 16 vCPUs (Intel Xeon).", "Together these used 76 vCPU-minutes."]}}